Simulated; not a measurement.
{"formula": "RbCuNpS3", "space_group": "Cmcm", "property": "a calculation that gave no result", "of": {"calculation": "the spins' linear response", "settings": {"transition": "Curie", "functional": "r2SCAN"}}, "method": {"name": "the spins' linear response, for the crystal as relaxed in r²SCAN", "program": "dft"}, "notes": ["The remaining notes are on the crystal's structure and ground state.", "A partly filled 5f shell has several states in r²SCAN, and a calculation can end in one that is up to 0.1 eV per atom above the lowest, with another gap and another ranking of the magnetic orders.", "The ground state's moments on neptunium are the spins alone, without the orbital moments that spin–orbit coupling brings. The real moments on neptunium, and their order, may be quite different, or they may vanish.", "r²SCAN puts the filled 5f levels of neptunium too high and the empty ones too low, so the real gap may be much wider than r²SCAN's.", "r²SCAN can choose the wrong magnetic order, or give one to a crystal that really has none."], "caution": "The crystal's structure or ground state is in some doubt; see the notes after the results.", "structure": {"cell": {"a": 3.998, "b": 14.558, "c": 10.321}, "sites": [["Rb", "4c", 0, 0.2587, 0.25], ["Cu", "4c", 0, 0.5343, 0.25], ["Np", "4a", 0, 0, 0], ["S", "4c", 0, 0.9444, 0.25], ["S", "8f", 0, 0.3819, 0.5621]], "relaxed_in": "r²SCAN", "starting_structure": "a measured one from the Crystallography Open Database"}, "ground_state": {"method": "r²SCAN", "program": "dft", "energy_above_hull_meV_per_atom": 0, "magnetic_order": "ferromagnetic", "kind_of_order_is_decided_in_this_method": false}, "notes_on_the_results": {"notes": ["The calculation in r²SCAN gave no ordering temperature. In this calculation its electrons settled in a metallic state, which is probably not their lowest, so there are no values.", "The remaining notes are on the crystal's structure and ground state.", "The magnetic order is undecided, since the states that were compared may fill their orbitals differently.", "An earlier run with moments ended about 32 meV per atom below the ground state that is given, in a state of the electrons that the final runs didn't find again. So the crystal's energy is probably too high by about that, and the differences between its magnetic orders are in doubt."]}}